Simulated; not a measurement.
{"formula": "Sr2PdSi2", "space_group": "C2/m", "property": "plasma frequency and Fermi velocity", "method": {"name": "r²SCAN", "program": "The DFT code and BoltzTraP2 26.3.1", "known_error": "In our tests on 28 metals, its plasma frequencies missed the measured ones by 13% in the median and were mostly too high, most of all in the magnets Fe and FeSn, at 1.7 and 2.6 times the measured."}, "notes": ["BoltzTraP2 interpolated the bands from 5931 irreducible k-points. The sums over the Fermi surface are at 300 K, without spin–orbit coupling. The plasma frequency is Drude's, unscreened. All electrons are taken to have one mean free path λ, which isn't calculated. Correlations that make electrons heavier are left out."], "values": {"plasma_frequency_eV": 2.65, "rms_fermi_velocity_1e5_m_per_s": 3.42, "resistivity_times_mean_free_path_1e-16_ohm_m2": 27.0, "lowest_plasma_frequency_eV": 1.05, "highest_plasma_frequency_eV": 3.26, "resistivity_times_mean_free_path_along_best_axis_1e-16_ohm_m2": 18.9, "resistivity_times_mean_free_path_along_worst_axis_1e-16_ohm_m2": 104}, "structure": {"cell": {"a": 11.488, "b": 4.397, "c": 10.986, "beta": 115.34}, "sites": [["Sr", "4i", 0.1055, 0, 0.3981], ["Sr", "4i", 0.2845, 0, 0.8484], ["Pd", "4i", 0.4428, 0, 0.1816], ["Si", "4i", 0.0378, 0, 0.9177], ["Si", "4i", 0.4059, 0, 0.3927]], "relaxed_in": "r²SCAN", "starting_structure": "a calculated one from the Alexandria database"}, "ground_state": {"method": "r²SCAN", "program": "dft", "energy_above_hull_meV_per_atom": 66, "magnetic_order": "none"}, "notes_on_the_results": {"notes": ["The plasma frequency is 3.26 eV along b, 3.05 at 3° from c and 1.05 at 3° from the normal to the bc plane, with a root mean square of 2.65. On their own k-mesh, these sums have 0.58 states per eV and atom at the Fermi level.", "The resistivity times λ is 18.9 × 10⁻¹⁶ Ω m² at 3° from c, 20.6 along b and 104 at 3° from the normal to the bc plane, with a harmonic mean of 27.0."]}, "run_times": {"this_property": ["r²SCAN single point with band energies, 12 runs (10 atoms, 200 k-points): from 6 s (bands at 112 k-points) to 40 s (bands at 1,483 k-points) on 16 vCPUs (AMD EPYC), summing to 4.3 min.", "BoltzTraP2, band interpolation and Boltzmann transport, 4 runs (10 atoms, 5 bands): from 2 s (112 irreducible k-points) to 12 s (1,713 irreducible k-points) on 4 vCPUs (AMD EPYC), summing to 20 s.", "BoltzTraP2, band interpolation and Boltzmann transport (10 atoms, 5 bands, 5,931 irreducible k-points): 89 s on 32 vCPUs (AMD EPYC).", "Together these used 2.0 vCPU-hours."]}}